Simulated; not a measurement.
{"formula": "LiMnSnS4", "space_group": "Imma", "property": "magnetic ordering temperature, exchange couplings and magnons", "method": {"name": "r²SCAN fit to collinear orders' energies, with a classical Monte Carlo", "program": "The DFT code and UppASD 6.0.2", "known_error": "On insulators in our tests, it came within a quarter of the measured ordering temperature for 8 of 17, and was mostly too high."}, "notes": ["The couplings are from the energies of collinear orders, with the relaxed crystal held. 14 runs were made, in cells of up to 28 atoms. The k-meshes have 32 to 72 points.", "The magnons are from linear spin-wave theory without anisotropy.", "The Curie–Weiss temperature is much rougher than an ordering temperature, and can have the wrong sign where couplings compete.", "A coupling's neighbours are the number of such pairs that an atom of its first site has, on average.", "With the same couplings, quantum spins S would have mean-field and Curie–Weiss temperatures (S + 1)/S times as large as these classical ones.", "For Cr, Mn, Fe and Ni, r²SCAN's couplings are about 1.2 to 2.2 times too strong (judging by Alaei et al., arXiv:2504.15764). Classical spins order too low, which partly hides that in the temperature.", "The values leave out spin–orbit coupling.", "The remaining notes are on the crystal's structure and ground state.", "r²SCAN can choose the wrong magnetic order, or give one to a crystal that really has none."], "caution": "The crystal's structure or ground state is in some doubt; see the notes after the results.", "structure": {"cell": {"a": 7.074, "b": 7.334, "c": 10.892}, "sites": [["Li", "4e", 0, 0.25, 0.6418], ["Mn", "4c", 0.25, 0.25, 0.25], ["Sn", "4a", 0, 0, 0], ["S", "8h", 0, 0.0303, 0.2391], ["S", "8i", 0.2529, 0.25, 0.4954]], "relaxed_in": "r²SCAN", "starting_structure": "a calculated one from the Alexandria database"}, "values": {"neel_temperature_K": 139, "mean_field_temperature_K": 186, "curie_weiss_temperature_K": 5.9, "model_keeps_the_order": true, "magnon_bandwidth_meV": 36, "fastest_magnon_speed_km_per_s": 10, "slowest_magnon_speed_km_per_s": 6.8, "mean_spins_with_what_they_induce_μB": {"Mn": 4.0}, "chief_couplings": [{"pair": "Mn–Mn", "distance_Å": 3.54, "neighbours": 2, "spins": "opposed", "J_meV": -11.7}, {"pair": "Mn–Mn", "distance_Å": 7.07, "neighbours": 2, "spins": "parallel", "J_meV": -0.5}, {"pair": "Mn–Mn", "distance_Å": 7.46, "neighbours": 4, "spins": "parallel", "J_meV": 4.9}, {"pair": "Mn–Mn", "distance_Å": 7.46, "neighbours": 4, "spins": "parallel", "J_meV": 1.5}]}, "ground_state": {"method": "r²SCAN", "program": "dft", "energy_above_hull_meV_per_atom": 4, "magnetic_order": "antiferromagnetic"}, "notes_on_the_results": {"notes": ["They are fitted to E = −Σ J e·e over pairs of unit vectors, so a positive J favours parallel spins. There are 6 couplings, out to 7.5 Å, which take in those of longer bonds. Of the couplings, 2 are too small to tell from none, and taken as none. The fit misses the energies by 0.35 meV per spin, where those energies span 49 meV per spin.", "All of one atom's couplings add up to: Mn +48.1 meV. In such a sum each counts as positive where it favours this order. In the model, parallel spins lie 23 meV per spin above this order, with the structure held.", "In the model this order is stable against every small turn, so no spiral, canting or other order lies lower.", "The remaining notes are on the crystal's structure and ground state.", "Calculated moments can open a gap as narrow as this crystal's in one that is really a metal, as r²SCAN's do in TaSe₂, though a real gap may also be wider."]}, "run_times": {"this_property": ["r²SCAN single point, 13 runs (spin-polarised): from 11 s (14 atoms, 72 k-points) to 25 s (28 atoms, 32 k-points) on 16 vCPUs (Intel Xeon), summing to 4.0 min.", "r²SCAN single point (14 atoms, 72 k-points, spin-polarised): 15 s on 4 vCPUs (AMD EPYC).", "UppASD, classical Heisenberg Monte Carlo temperature scan with the model's ground state and spin waves (2 spins and 12 couplings per cell, supercells of some thousands of spins): 17 s on 16 vCPUs (AMD EPYC).", "Together these used 70 vCPU-minutes."]}}